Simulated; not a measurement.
{"formula": "BiSbO3", "space_group": "Pnnm", "property": "band gap under pressure", "method": {"name": "r²SCAN+rVV10, from cells of slightly less and more volume with the shape and atoms relaxed, at 0 K", "program": "dft", "known_error": "In our tests of r²SCAN on nine mostly stiff crystals without moments, the gap's dE/d ln V was on average 1.0 eV from the measured one and its dE/dP 7 meV per GPa, though a soft crystal's error per GPa can be many times that."}, "notes": ["Its molecules, chains or layers are only weakly bound to one another, so the modulus, and any slope per GPa, is rough.", "The slopes leave out spin–orbit coupling, which can change them.", "The remaining notes are on the crystal's structure and ground state.", "Without spin–orbit coupling, a wide gap in r²SCAN+rVV10 of an oxide of Bi is typically within about 10% of the measured edge of absorption.", "With spin–orbit coupling a gap in r²SCAN+rVV10 is usually too narrow, so it needn't be nearer the real one than the gap without."], "caution": "The crystal's structure or ground state is in some doubt; see the notes after the results.", "structure": {"cell": {"a": 5.78, "b": 14.2, "c": 4.263}, "sites": [["Bi", "4g", 0.237, 0.0923, 0], ["Sb", "4g", 0.1883, 0.3554, 0], ["O", "4g", 0.0896, 0.2257, 0], ["O", "4g", 0.1383, 0.5984, 0], ["O", "4g", 0.4032, 0.8751, 0]], "relaxed_in": "r²SCAN+rVV10", "starting_structure": "a guess, made by putting other elements into another crystal's structure, and relaxing or resizing it with learned potentials"}, "values": {"gap_slope_with_pressure_meV_per_GPa": -57.3, "gap_slope_with_log_volume_eV": 1.79, "least_direct_gap_slope_with_log_volume_eV": 1.71, "hydrostatic_bulk_modulus_GPa": 31.3}, "ground_state": {"method": "r²SCAN+rVV10", "program": "dft", "energy_above_hull_meV_per_atom": 89, "band_gap_eV": 3.18, "band_gap_with_spin_orbit_eV": 2.87, "magnetic_order": "none"}, "notes_on_the_results": {"notes": ["With 2% less and more volume (steps of 0.02 in ln V), and the shape and atoms relaxed, the pressure changes by +0.69 and −0.56 GPa, which is a bulk modulus of 31.3 GPa. Each 1% of volume changes a by 0.55%, b by 0.37% and c by 0.09%.", "The r²SCAN+rVV10 gap changes by −35 meV when squeezed and by +37 meV when stretched, so dE/d ln V is 1.79 eV and dE/dP is −57.3 meV per GPa.", "The least direct gap changes by −33 meV when squeezed and by +35 meV when stretched, so its dE/d ln V is 1.71 eV and its dE/dP is −54.7 meV per GPa.", "The remaining notes are on the crystal's structure and ground state.", "The crystal's relaxation began in space group P2_1/c with 20 atoms in the primitive cell, and ended within 0.03 Å of the higher symmetry of space group Pnnm.", "Learned potentials relaxed some other structures of this formula and put them higher, and DFT didn't calculate them, so one may still be lower."]}, "run_times": {"this_property": ["r²SCAN+rVV10 relaxation in a fixed cell, 7 runs (20 atoms, 112 k-points): from 14 s (1 step) to 59 s (6 steps) on 16 vCPUs (AMD EPYC), summing to 4.0 min.", "r²SCAN+rVV10 single point with band energies, 3 runs (20 atoms, 24 k-points): from 11 s (bands at 52 k-points) to 18 s (bands at 50 k-points) on 16 vCPUs, summing to 41 s.", "Together these used 75 vCPU-minutes."]}}